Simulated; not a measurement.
{"formula": "RbNa2TiF6", "space_group": "Pnnm", "property": "orbital make-up of the electronic states", "method": {"name": "r²SCAN+U (U = 1.4 eV on Ti), with Löwdin's projections of the states", "program": "our DFT code", "known_error": "In our tests on eleven compounds of Cr to Ni, VASP's U, which acts on other orbitals than our DFT code's, gave the d states 1 to 9 points more of the valence edge, in one made the lowest empty state another band's, and moved the d states' centre up by up to 0.4 eV and the anion's p down by up to 0.6 in the five where those were compared, while another choice of orbitals often changes a share by 10 to 60% of itself."}, "notes": ["Our DFT code projects the states on free atoms' orbitals, made orthogonal by Löwdin's method, and our own script averages over energy, so counts and shares are approximate.", "A shell's centre is the mean energy of the middle 80% of its filled states, over all its element's atoms, and its marks are the means around their 10% and 90% points. Its count includes its share of the bonds, so a formally empty shell has one too.", "What a shell has below the lowest energy that is counted, as in the 2s bands of N, O and F, is left out, so its count can be short.", "Energies are from the valence-band top, and states are counted down to −12 eV, or −17 for Rb 4p. A shell may have gaps between its marks, so its centre is a mean and needn't be a level. Weight in a distant band can pull a mark far out, and the centre too.", "The U lowers the filled states of the shell that it acts on and raises the empty ones, so these figures depend on its size.", "The shares of the highest filled and the lowest empty state are means over any states that are degenerate with them. Those within 0.3 eV can differ, since a flatter band nearby can outweigh that state.", "The rest of the states lies in shells that aren't named, such as most elements' outer s, or in no orbital, as between the atoms. Most metals' empty p shells aren't projected on, so their neighbours' counts and shares take in part of that weight.", "These states are calculated without spin–orbit coupling, which would split Rb 4p.", "The remaining notes are on the crystal's structure and ground state.", "In our tests on five chlorides and bromides, the gap in r²SCAN with a U was up to 1.5 eV too narrow. We have tested no fluoride, whose gap may be several eV too narrow.", "r²SCAN+U can choose the wrong magnetic order, or give one to a crystal that really has none.", "A U can give moments to a compound with one d electron that really has none, as it does the metal SrVO₃, and VO₂, whose ions really pair."], "caution": "The crystal's structure or ground state is in some doubt; see the notes after the results.", "values": {"filled_shells": {"Rb 4p": {"electrons_per_atom": 6.0, "centre_eV": -11.35, "lower_mark_eV": -11.4, "upper_mark_eV": -11.1}, "Ti 3d": {"electrons_per_atom": 2.0, "centre_eV": -3.68, "lower_mark_eV": -6.7, "upper_mark_eV": 0.0}, "F 2p": {"electrons_per_atom": 5.7, "centre_eV": -5.62, "lower_mark_eV": -6.6, "upper_mark_eV": -4.8}}, "shares_within_0.3_eV_of_the_valence_band_top_percent": {"Ti 3d": 84, "F 2p": 14, "the rest": 2}, "shares_within_0.3_eV_of_the_conduction_band_bottom_percent": {"Ti 3d": 88, "F 2p": 9, "the rest": 3}, "shares_of_the_highest_filled_state_percent": {"Ti 3d": 84, "F 2p": 15, "the rest": 2}, "shares_of_the_lowest_empty_state_percent": {"Ti 3d": 78, "F 2p": 8, "the rest": 13}, "other_spins_edge_below_the_valence_band_top_eV": 4.64, "other_spins_edge_above_the_conduction_band_bottom_eV": 0.45, "top_and_bottom_have_opposite_spins": false}, "structure": {"cell": {"a": 5.823, "b": 6.282, "c": 8.311}, "sites": [["Rb", "2a", 0, 0, 0], ["Na", "4f", 0, 0.5, 0.2106], ["Ti", "2b", 0, 0, 0.5], ["F", "4g", 0.1944, 0.3645, 0], ["F", "8h", 0.1289, 0.1979, 0.3362]], "relaxed_in": "r²SCAN+U (U = 1.4 eV on Ti)", "starting_structure": "a calculated one from the Alexandria database"}, "ground_state": {"method": "r²SCAN+U", "program": "our DFT code", "energy_above_hull_meV_per_atom": 56, "magnetic_order": "ferromagnetic", "kind_of_order_is_decided_in_this_method": false}, "notes_on_the_results": {"notes": ["The highest energy at which Rb 4p holds most of the states is −11.31 eV, and the next band begins 4.35 eV above that.", "The remaining notes are on the crystal's structure and ground state.", "The crystal's relaxation began in space group P2_1/c with 20 atoms in the primitive cell, and ended within 0.03 Å of the higher symmetry of space group Pnnm.", "The magnetic order is undecided, since the lowest states are too close to rank with confidence.", "The electrons with a U may settle in several states, and this is the lowest that a search found in this cell."]}, "run_times": {"this_property": ["Our DFT code, r²SCAN+U single point with density of states (20 atoms, 60 k-points, 630-point k-mesh for the density of states, spin-polarised): 1.8 min on 16 vCPUs (Intel Xeon)."]}}